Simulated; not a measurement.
{"formula": "AgAlSe2", "space_group": "P3m1", "property": "lattice thermal conductivity", "of": {"temperature_K": 600}, "method": {"name": "the phonons' Boltzmann equation with three-phonon, four-phonon and isotope scattering, and wave-like tunnelling between branches, on forces from r²SCAN", "program": "The DFT code, phono3py 4.13 and FourPhonon 1.3, with our own scripts for the force constants", "known_error": "In our tests near 300 K, some in PBEsol, crystals that were too anharmonic for this method or had imaginary modes came out at 0.3 to 4 times the measured value."}, "notes": ["The crystal is taken as perfectly ordered, and any mixing of its elements on one kind of site, as in a solid solution, would usually lower the conductivity, and greatly if their masses differ widely.", "An element's sites are numbered in the order in which the structure lists them.", "Wavevectors q are in the reciprocal axes of the conventional cell.", "The remaining notes are on the crystal's structure and ground state.", "r²SCAN puts Cu's and Ag's filled d levels too high, so such a compound's gap is typically 0.6 to 1.1 eV too narrow, and can close."], "caution": "Some of these results are doubtful; see the notes after them.", "values": {"conductivity_W_per_m_K": null}, "structure": {"cell": {"a": 3.724, "c": 7.131}, "sites": [["Ag", "1a", 0, 0, 0], ["Al", "1b", "1/3", "2/3", 0.4596], ["Se", "1a", 0, 0, 0.6438], ["Se", "1c", "2/3", "1/3", 0.2499]], "relaxed_in": "r²SCAN", "starting_structure": "a calculated one from the Alexandria database"}, "ground_state": {"method": "r²SCAN", "program": "dft", "energy_above_hull_meV_per_atom": 96, "magnetic_order": "none"}, "notes_on_the_results": {"notes": ["The conductivity isn't settled, since at 600 K the calculated widths of its phonons are on average 69.5% of their frequencies, counting none as over 100%, and we trust this perturbation theory only up to 8%. Without four-phonon scattering, whose calculated rates are unsure once they are so high, the mean width would be 39.2%. The fitted force constants give no imaginary phonon.", "The solution itself came to 0.36 W/(m K), as a mean over directions. That and the figures below may be far off, and count as no values. In our tests, crystals that were too anharmonic mostly came out at 0.4 to 0.9 times their measured conductivities, but CuI at 4 times. The force constants were fitted to the forces in 150 randomly displaced supercells, with Born charges found by perturbation theory with r²SCAN.", "By direction, the solution came to 0.39 W/(m K) in the plane of a and b, and 0.31 along c.", "The heat capacity is 1.91 MJ/(m³ K). In displacements as large as classical thermal motion's, the cubic forces are 30% of the harmonic ones. The strongest bonds set that figure, which says little of a loosely held atom. Over all the modes, most of which carry little heat, the phonons' widths are on average 69.5% of their frequencies, and would be 39.2% without four-phonon scattering. Four-phonon collisions make 33% of the scattering of those that carry the heat.", "Half of the heat is carried by phonons below 268 cm⁻¹, and nine tenths below 334, in a spectrum that reaches 384. Half is carried by free paths of over 0.21 nm, in modes that hold 6.8% of the heat capacity. Half is carried by phonons that are faster than 2.3 km/s, and half by those that live longer than 0.10 ps. These medians follow whichever modes still carry the heat, so more scattering can raise them.", "By frequency, in steps of 50 cm⁻¹ from zero, the shares of the heat are 6, 12, 17, 6, 4, 23 and 30%, with 2% above 350. By branch, counted from the lowest at each wavevector, the first 6 carry 2, 1, 6, 9, 8 and 6%, and the other 6 together 68%.", "These are the 8 modes with the largest shares of the heat on this mesh of 3,971 wavevectors, each with its number of equivalent wavevectors, its frequency, speed and lifetime, and their joint share: branch 11 at q = (1/19, 0, 1/11), ×6, 302 cm⁻¹, 11 km/s, 0.14 ps, 1.3%; branch 11 at q = (0, 1/19, 1/11), ×6, 301 cm⁻¹, 9.9 km/s, 0.13 ps, 1.1%; branch 3 at q = (1/19, 0, 0), ×6, 23 cm⁻¹, 3.7 km/s, 0.38 ps, 0.8%; branch 1 at q = (1/19, 0, 0), ×6, 7 cm⁻¹, 1.4 km/s, 2.1 ps, 0.6%; branch 11 at q = (1/19, 1/19, 2/11), ×12, 297 cm⁻¹, 5.2 km/s, 0.13 ps, 0.6%; branch 11 at q = (3/19, 1/19, 1/11), ×12, 302 cm⁻¹, 4.6 km/s, 0.16 ps, 0.6%; branch 11 at q = (1/19, 1/19, 1/11), ×12, 317 cm⁻¹, 5.9 km/s, 0.09 ps, 0.5%; branch 11 at q = (3/19, 1/19, 2/11), ×12, 305 cm⁻¹, 4.2 km/s, 0.17 ps, 0.5%. The modes nearest Γ also stand for the longer waves that the mesh misses, so their shares, and those of the lowest frequencies, depend on the mesh. The four-phonon rates are sampled at random, so the lifetime and share of a mode that is scattered mostly that way can be far off.", "It would be 63% higher without four-phonon scattering, the same with one isotope of each element, and the same by relaxation times, which treat every collision as resisting the flow. Tunnelling between modes gives 74% of it, or 0.27 W/(m K), which is left out of the shares of the heat above. In grains of 100 nm, whose walls scatter every phonon, it is 0.36 W/(m K), or 100% as much. That includes 0.27 W/(m K) of tunnelling, which was calculated again with the walls' scattering added to the modes' widths. Of the heat in those grains, tunnelling aside, half is carried below 268 cm⁻¹ and nine tenths below 334, and the lowest three branches carry 9%. With tunnelling, the conductivity within such a grain is 0.39 W/(m K) along a, 0.39 along b and 0.31 along c. Tunnelling isn't calculated again for the mean values without four-phonon scattering and with one isotope of each element, but is held at 0.27 W/(m K).", "By the fitted force constants, the lowest optical mode at Γ is 42 cm⁻¹, moving the atoms mostly perpendicular to c, with 63% of its kinetic energy on Ag and 33% on Se (18% on Se2 and 15% on Se1); and the lowest mode of the waves that double the cell, at L, is 12 cm⁻¹, moving the atoms mostly perpendicular to c, with 95% of its kinetic energy on Ag. Under 40 cm⁻¹ the fit can be off by tens of cm⁻¹, and can hide a weak instability. A mode can be low because its atoms are heavy, so these shares needn't show which atom is held most loosely.", "At 600 K its phonons are strongly damped. Heat then also shifts their frequencies, which is left out, and can change the value by a third or more.", "A separate calculation of its harmonic spectrum, by frozen waves, found no imaginary mode at its own wavevectors.", "The remaining notes are on the crystal's structure and ground state.", "The crystal lies 96 meV per atom above another structure of this formula, a measured one (COD 1509160) in space group I-42d."]}, "run_times": {"this_property": ["Drawing of randomly displaced supercells: 1 s on 4 vCPUs (AMD EPYC).", "r²SCAN single point, 148 runs: from 8 s (16 atoms, 18 k-points) to 39 s (32 atoms, 12 k-points) on 4 vCPUs (AMD EPYC), summing to 49 min.", "r²SCAN single point, 6 runs: from 11 s (28 atoms, 20 k-points) to 24 s (32 atoms, 36 k-points) on 16 vCPUs (AMD EPYC), summing to 1.9 min.", "r²SCAN DFPT permittivity and Born charges with their ground state (4 atoms, 196 k-points, 600-point k-mesh for the density and further k-points of its own for the field's response): 51 s on 4 vCPUs (AMD EPYC).", "phono3py and FourPhonon, phonon Boltzmann transport with three-phonon scattering and randomly sampled four-phonon processes, after a fit of force constants to given forces (4 atoms, 3,971 three-phonon q-points): 9.1 min on 16 vCPUs (AMD EPYC).", "Together these used 6.2 vCPU-hours."]}}